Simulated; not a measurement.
{"material": "amorphous Bi₅₈Hf₂₄Ta₁₈ oxide", "nominal_atomic_percent": {"Bi": 20.71, "Hf": 8.57, "O": 64.29, "Ta": 6.43}, "how_its_cells_were_made": "The learned potential PET-MAD-S 1.6 cooled 6 melts of about 100 atoms (starting temperature 3600 to 4500 K) at 80 to 98 K/ps, with its pressure corrected to DFT's, to 45% of their starting temperature, and then to 300 K in a few ps. VASP, in r²SCAN+rVV10 without spin, then relaxed each glass's atoms and volume at 0 K. Springs kept the hot anions from pairing. So fast a quench leaves more disorder than a real glass has, and the composition may really crystallise or unmix.", "cell": "Number 5 of 6. One cell's values scatter about the glass's.", "atoms_in_the_cell": {"Bi": 22, "Hf": 9, "O": 66, "Ta": 6}, "structure": {"method": "A learned potential's quench, last relaxed in r²SCAN+rVV10 by our DFT code.", "cubic_cell_side_angstrom": 11.67, "positions_angstrom": {"Bi": [[6.98, 9.2, 11.11], [11.21, 5.94, 2.58], [2.06, 7.16, 10.89], [4.63, 9.8, 4.44], [0.58, 8.45, 5.69], [9.14, 9.79, 3.99], [11.11, 0.45, 5.77], [7.21, 10.54, 7.27], [6.59, 2.36, 11.12], [10.34, 1.59, 9.42], [7.31, 1.58, 4.98], [8.65, 5.86, 0.02], [10.55, 9.07, 0.44], [4.93, 5.06, 5.16], [5.41, 5.88, 10.19], [1.47, 0.92, 11.62], [3.95, 1.4, 3.23], [11.59, 4.14, 11.34], [11.2, 5.44, 8.14], [7.91, 3.49, 8.01], [2.91, 7.45, 2.74], [3.38, 3.88, 0.91]], "Hf": [[8.86, 8.0, 8.57], [3.98, 10.21, 8.93], [9.88, 1.9, 1.89], [4.03, 10.3, 0.49], [10.19, 3.54, 4.75], [2.49, 3.73, 8.86], [6.72, 7.28, 2.44], [6.83, 11.32, 2.17], [8.67, 6.77, 5.51]], "O": [[9.21, 11.14, 5.73], [6.58, 1.87, 7.04], [10.61, 2.03, 11.48], [10.17, 8.21, 5.25], [1.38, 3.09, 0.64], [2.24, 10.91, 1.24], [10.84, 8.48, 8.29], [4.94, 0.77, 5.37], [9.17, 7.67, 10.48], [2.93, 5.03, 4.33], [6.81, 4.3, 10.1], [3.32, 11.24, 10.56], [1.14, 6.01, 0.81], [6.92, 5.97, 6.2], [0.36, 8.38, 10.74], [8.06, 2.86, 0.91], [4.87, 9.11, 10.56], [0.19, 9.13, 2.13], [1.01, 2.61, 9.47], [3.49, 1.74, 1.05], [4.75, 6.04, 8.14], [9.95, 3.65, 8.92], [8.74, 0.24, 2.01], [8.63, 3.0, 3.31], [4.7, 7.35, 5.68], [0.82, 6.58, 6.72], [4.62, 11.05, 2.61], [0.22, 10.83, 7.46], [0.38, 4.23, 4.02], [7.66, 8.37, 6.77], [9.02, 2.65, 6.16], [9.53, 5.41, 4.39], [3.98, 2.56, 8.03], [3.78, 3.95, 10.5], [5.59, 11.62, 8.63], [2.15, 0.32, 3.82], [2.48, 9.31, 3.69], [4.99, 8.25, 2.99], [9.83, 7.18, 1.27], [6.31, 3.41, 4.33], [1.06, 6.88, 4.29], [6.92, 7.15, 9.02], [0.01, 0.42, 1.76], [1.56, 5.38, 9.6], [11.52, 10.6, 4.37], [3.34, 11.43, 7.43], [7.86, 7.8, 3.96], [5.98, 11.09, 0.33], [5.69, 5.56, 3.2], [10.68, 1.77, 3.84], [11.32, 4.25, 6.37], [10.54, 4.08, 1.6], [6.93, 10.55, 4.08], [3.2, 8.44, 0.86], [11.53, 10.98, 10.28], [6.28, 1.56, 2.57], [7.87, 5.45, 2.06], [8.33, 9.96, 8.88], [7.27, 9.21, 1.66], [5.67, 3.78, 1.06], [2.2, 9.18, 8.86], [2.22, 4.32, 6.92], [5.33, 9.15, 7.67], [9.33, 6.33, 7.42], [6.79, 7.02, 0.3], [8.12, 1.88, 9.5]], "Ta": [[5.84, 7.31, 7.21], [1.06, 10.83, 2.77], [6.95, 3.78, 2.49], [1.36, 5.14, 5.41], [4.72, 1.06, 7.28], [0.39, 9.76, 8.97]]}}, "density": {"method": "The volume that VASP's r²SCAN+rVV10 gave after the learned potential's quench.", "known_error": "It was 4% from the measured density (root mean square) in 45 oxide glasses and dense films.", "g_per_cm3": 8.72}, "thermal_conductivity": {"method": "Calculated by the harmonic theory of Allen and Feldman, in r²SCAN+rVV10 without spin, by our plane-wave PAW DFT code. That relaxed the cell's atoms again at its volume, to 0.003 eV/Å, and found its force constants by perturbation theory, at 500 eV and Γ. They were interpolated to 4×4×4 wavevectors, with the long-ranged forces of the Born charges. A mode's diffusivity sums its couplings to the others by the heat flux, and we gave that sum's delta function a Gaussian's standard deviation of 0.84 meV, which is four spacings of the lower half of the modes. The modes have Bose–Einstein statistics, and the structure is frozen at every temperature. Anharmonicity, the long free paths of sound waves, any electrons' heat and a film's interfaces are left out.", "known_error": "It usually reads low, and it failed its check on films. For about 55 bulk oxide glasses at room temperature, it gave a median 0.8 of the measured value, and 0.65 to 1.1 for eight in ten. About a quarter of those were measured as diffusivities, which we multiplied by our own heat capacities. For 19 oxide and nitride films the median was 0.8 too, but that range was 0.5 to 1.6, and it predicted the changes between one laboratory's films no better than assuming none. In–Zn and In–Ga–Zn oxides read 0.45 to 0.75, and no oxide of Hf or Zr could be checked. Other temperatures are nearly unchecked, and the cold values can be much lower still, as Si₃N₄'s was at 100 K.", "at_300_k_w_per_m_k": 0.599, "along_x_y_and_z_at_300_k_w_per_m_k": [0.618, 0.55, 0.628], "by_temperature_w_per_m_k": {"100 K": 0.317, "150 K": 0.425, "200 K": 0.504, "250 K": 0.56, "300 K": 0.599, "400 K": 0.646, "500 K": 0.672, "600 K": 0.687}}, "dielectric_response": {"method": "Perturbation theory in r²SCAN+rVV10 by our DFT code, on a shifted 2×2×2 mesh, with the ions' part from the harmonic modes at Γ. One soft mode can dominate that part in a cell.", "known_error": "These weren't themselves checked against measurements. In 356 oxide cells both constants were a median 2% above those of a method in VASP, whose static constant erred by about 25% against measured oxides. That one was 1.6 to 1.8 times too high for five of nine films with much La or Zr, and only 0.4 to 0.6 of the four highest measured constants, those of Nb₂O₅, SrTa₂O₆, LaLuO₃ and a bismuth borate.", "electronic_dielectric_constant": 5.01, "static_dielectric_constant": 32.4, "mean_born_charges_e": {"Bi": 4.17, "Hf": 5.22, "O": -2.63, "Ta": 5.86}}, "run_times": ["r²SCAN+rVV10 relaxation, perturbation theory with a field and Allen–Feldman sums in our DFT code (103 atoms): 755 s on 16 vCPUs (AMD EPYC)."]}